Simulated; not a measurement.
{"subject": "A step of wet etching: the Si–O bond of Si(CH₃)₃–OSiH₃, attacked in water by water, helped by acetic acid, with 3 further water molecules", "context": "The cluster is a free molecule that stands for one site of a low-k organosilicate, with no lattice to hold it. The etchant is met in etchants and developers with acetic acid. Clusters and etchants are crossed systematically, so this needn't be a workable etch, and one step's rate isn't a film's etch rate.", "cluster_smiles": "C[Si:1](C)(C)[O:2][SiH3]", "etchant_smiles": "[OH2:3].CC(O)=O", "numbered_atoms": "1 is the centre, 2 leaves it, and 3 or an atom like it attacks. Protons on N, O, S and halogens are free to move, so the names are of the starting forms.", "total_charge": 0, "method": {"search": "A learned potential (OrbMol-v2), with a correction for the solvent that we fitted to DFT, searched at random for the complexes, intermediates and saddles, with protons passing directly or by way of the other molecules. It kept only paths on which the named etchant breaks the named bond, though a water may bind the centre too, and which leave the cluster's other bonds whole. So an attack by another of the molecules, on another bond or on a capping group may be faster. Most of that search ran on a quicker network that we taught to copy the potential, which then refined the lowest. All structures are closed shells, so no path by way of radicals, or of the solid's own electrons and holes, was searched.", "structures_and_vibrations": "B3LYP-D4 in PySCF, in a C-PCM continuum of water with SMD's radii (but at least 2 Å for metals), then converged the lowest candidates, followed each saddle downhill to both its ends by relaxations in short steps, and gave the vibrations, by differences of its forces. Its basis is def2-SVP on H to F, and def2-TZVP on heavier atoms without the main groups' f functions, with diffuse functions on N, chalcogens and halogens. Every structure, vibration and energy here is from DFT or beyond. ", "energies": "Final energies are single points by PySCF, in the def2-TZVPD basis with density fitting, in SMD's continuum of water at 25 °C, with SMD18's radii for Br and I and at least 2 Å for each metal. Elements past Kr have def2's scalar-relativistic core potentials, and there is no other relativity, no spin–orbit coupling and no counterpoise correction. The second continuum is C-PCM, with 1.2 times the van der Waals radii (1.32 Å for H, and at least 2.4 Å for metals) and no surface tensions. The values in a vacuum are on the same structures. There most ions with two or more negative charges don't bind their last electrons, which only the basis holds in. CCSD(T) is a composite estimate of its basis limit in a vacuum, with ωB97M-V's solvation energy added: Hartree–Fock in quadruple zeta, MP2's correlation extrapolated from triple and quadruple zeta (both by PySCF), and Psi4's DLPNO-CCSD(T) less its local MP2 in triple zeta, with its normal cut-offs, but for a tight one on pairs and looser ones on triples. The bases are jun-cc-pV(n+d)Z for H, B to F and Al to Cl, cc-pwCVnZ for the d block, and aug-cc-pwCVnZ less its highest diffuse shell for the heavier p block, with core potentials from Cu on. The d block's outer cores and the heavier p block's d shells are correlated, and other cores are frozen. On 14 small reactions of ours, the local approximation was 0.014 eV (0.6% of their mean size) from canonical CCSD(T) on average, and at most 0.04 eV (3%), and bound every complex a little too weakly.", "charges_and_bond_orders": "Charges, Wiberg's bond orders (both in intrinsic atomic orbitals) and frontier levels are ωB97M-V's in SMD. Atoms are numbered by their lines in that point's own structure, and angles are in degrees.", "free_energies": "A free energy adds to each method's energy the zero-point and thermal terms of a rigid rotor and harmonic oscillator, with Grimme's free-rotor entropy for soft modes, at 1 mol/L. Each state is the lowest arrangement that was found for it, with no symmetry number or entropy of conformers, so values are for one bond. Changes of conformer and of hydrogen bonds, the moves of protons away from an intermediate's centre or within the reactants' and products' complexes, and a metal's uptake of water are all taken to be fast.", "barriers_and_rates": "The barrier is the largest rise in free energy along the path, from the separate reactants, their complex, or any intermediate that is reached before that rise's top. B3LYP-D4, with estimated thermal terms, judges which minima off the path are so reached. But where such a minimum seemed deep enough to raise the barrier, and its way in lay within about 30 kJ/mol of that top, ωB97M-V at 25 °C settles it for all methods. Every method's barrier is along the path that is lowest by ωB97M-V, which needn't be its own lowest. Rates are Eyring's, with no tunnelling or recrossing. The continuum is that of pure water at 25 °C at every temperature, which is a rough stand-in for a hot or concentrated bath, and its own entropy is counted in the energy. Bringing molecules together costs a gas's entropy here, so a barrier from the separate reactants probably grows too fast with temperature, by roughly 15 kJ/mol in 100 K, and these rates give no reliable activation energy."}, "known_errors": "These calculations missed their check against measurements, in every method. On 31 measured rates of molecules in water, ωB97M-V's barriers are 13 kJ/mol (17%) off on average, which is over a hundredfold in rate. It orders 49 of 53 clearly different pairs of molecules' rates rightly, but its differences are about as far off as the measured ones are large. Against 19 etch rates of Si, Ge and their compounds, each taken as one site's barrier, it's 27 kJ/mol (30%) off, and orders only 16 of 21 clear pairs rightly, so it doesn't predict selectivities. Its 22 activation energies are 30 kJ/mol (51%) too low on average. No molecule tested an oxidation, fluoride's attack on Si, or any bond of Si or Ge but Si–O, and nothing tested HfO₂, ZrO₂, a low-k film or any III–V compound but AlN. For Si–O bonds, ωB97M-V's barriers are 13 kJ/mol (19%) too high on average for four methylsiloxanes with H₃O⁺ and OH⁻, but 30 (30%) too low against six etch rates of silica. Water's own path also runs in such a bath, so a barrier above water's doesn't mean that this etchant slows the step. In our own tests, three new searches in place of the one, with an earlier and less thorough way of following them up, moved 102 barriers by 4 kJ/mol (6%) on average, 13 of them by over 10, and by at most 26. Converging and vibrating the structures again in a triple-zeta basis on every atom moved 21 smaller cases' barriers by 1.2 kJ/mol (1.4%) on average, and by at most 4. The forces leave out the grid's response. Adding it, on a finer grid, moved 34 structures' free energies by 0.3 kJ/mol on average (0.4% of a typical barrier), and by at most 3.", "separate_reactants": {"about": "The zero of every level is the cluster alone at 1 mol/L, and the etchant together with its waters at 1 mol/L, each in the continuum. The etchant's waters are arranged as in a further search, for forms with fewer hydrogen bonds, whose softer vibrations lower the free energy. ", "cluster": {"centre": "Si2", "centre's_charge": 1.59, "centre's_neighbours": [{"atoms": "Si2–O5", "group": "O(Si), which leaves", "length_ang": 1.673, "bond_order": 0.7, "charge": -1.01, "hydrogen_bonds_accepted": 0}, {"atoms": "Si2–C1", "group": "CH₃", "length_ang": 1.865, "bond_order": 0.82, "charge": -0.92, "angle_from_the_leaving_atom": 108}, {"atoms": "Si2–C3", "group": "CH₃", "length_ang": 1.862, "bond_order": 0.84, "charge": -0.91, "angle_from_the_leaving_atom": 107}, {"atoms": "Si2–C4", "group": "CH₃", "length_ang": 1.865, "bond_order": 0.82, "charge": -0.92, "angle_from_the_leaving_atom": 108}], "highest_filled_eV": -10.222, "lowest_empty_eV": 1.002}, "etchant_with_its_waters": {"molecules": "C₂H₄O₂ + 4 H₂O", "highest_filled_eV": -10.804, "imaginary_modes_counted_as_real_per_cm": ["11i"]}}, "mechanism": "direct: no adduct of the new group was found to lie on the path", "lowest_path_found": [{"point": "the reactants' complex", "molecules": "Si₂C₃H₁₂O + C₂H₄O₂ + 4 H₂O", "free_energy_at_25_C_kJ_per_mol": {"ωB97M-V": 28.6, "PBE0-D3(BJ)": 26.5, "r²SCAN-D4": 26.2, "LC-ωPBE-D3(BJ)": 30.2, "ωB97M-V in C-PCM": 33.8}, "energy_without_thermal_terms_by_ωB97M-V_kJ_per_mol": -43.1, "centre": "Si2", "centre's_charge": 1.57, "centre's_neighbours": [{"atoms": "Si2–O5", "group": "O(Si), which leaves", "length_ang": 1.687, "bond_order": 0.68, "charge": -0.99, "hydrogen_bonds_accepted": 1}, {"atoms": "Si2–C1", "group": "CH₃", "length_ang": 1.863, "bond_order": 0.83, "charge": -0.91, "angle_from_the_leaving_atom": 109}, {"atoms": "Si2–C3", "group": "CH₃", "length_ang": 1.864, "bond_order": 0.83, "charge": -0.91, "angle_from_the_leaving_atom": 107}, {"atoms": "Si2–C4", "group": "CH₃", "length_ang": 1.86, "bond_order": 0.85, "charge": -0.9, "angle_from_the_leaving_atom": 107}]}, {"point": "saddle 1", "what": "Between the two ends of its descents, Si2–O7 forms, Si2–O5 breaks and H32 moves from O10 to O5.", "unstable_mode_per_cm": "90i", "that_mode_mostly_changes": ["Si2–O5", "O10–H32", "Si2–O7"], "free_energy_at_25_C_kJ_per_mol": {"ωB97M-V": 107.5, "PBE0-D3(BJ)": 109.5, "r²SCAN-D4": 107.5, "LC-ωPBE-D3(BJ)": 109.4, "ωB97M-V in C-PCM": 115.3}, "energy_without_thermal_terms_by_ωB97M-V_kJ_per_mol": 46.8, "centre": "Si2", "centre's_charge": 1.5, "centre's_neighbours": [{"atoms": "Si2–O5", "group": "OH(Si), which leaves", "length_ang": 2.082, "bond_order": 0.3, "charge": -0.88, "hydrogen_bonds_accepted": 0}, {"atoms": "Si2–C1", "group": "CH₃", "length_ang": 1.872, "bond_order": 0.86, "charge": -0.88, "angle_from_the_leaving_atom": 90}, {"atoms": "Si2–C3", "group": "CH₃", "length_ang": 1.873, "bond_order": 0.86, "charge": -0.88, "angle_from_the_leaving_atom": 87}, {"atoms": "Si2–C4", "group": "CH₃", "length_ang": 1.872, "bond_order": 0.86, "charge": -0.88, "angle_from_the_leaving_atom": 90}, {"atoms": "Si2–O7", "group": "OH₂", "length_ang": 1.967, "bond_order": 0.38, "charge": -0.72, "hydrogen_bonds_accepted": 0, "angle_from_the_leaving_atom": 177}], "other_changing_bonds": [{"atoms": "O5–H32", "length_ang": 1.081, "bond_order": 0.56}, {"atoms": "O10–H32", "length_ang": 1.393, "bond_order": 0.27}], "other_imaginary_modes_counted_as_real_per_cm": ["35i"]}, {"point": "the products' complex", "molecules": "SiC₃H₁₀O + C₂H₄O₂ + SiH₄O + 3 H₂O", "free_energy_at_25_C_kJ_per_mol": {"ωB97M-V": 41.9, "PBE0-D3(BJ)": 36.1, "r²SCAN-D4": 34.6, "LC-ωPBE-D3(BJ)": 43.9, "ωB97M-V in C-PCM": 44.9}, "energy_without_thermal_terms_by_ωB97M-V_kJ_per_mol": -28.9, "centre": "Si2", "centre's_charge": 1.59, "centre's_neighbours": [{"atoms": "Si2–O5", "group": "OH(Si), which leaves", "length_ang": 3.901, "bond_order": 0, "charge": -0.91, "hydrogen_bonds_accepted": 1}, {"atoms": "Si2–C1", "group": "CH₃", "length_ang": 1.86, "bond_order": 0.85, "charge": -0.91}, {"atoms": "Si2–C3", "group": "CH₃", "length_ang": 1.863, "bond_order": 0.83, "charge": -0.91}, {"atoms": "Si2–C4", "group": "CH₃", "length_ang": 1.863, "bond_order": 0.83, "charge": -0.91}, {"atoms": "Si2–O14", "group": "OH", "length_ang": 1.696, "bond_order": 0.68, "charge": -0.83, "hydrogen_bonds_accepted": 2}]}], "barrier": {"at_25_C_kJ_per_mol": {"ωB97M-V": 107.5, "PBE0-D3(BJ)": 109.5, "r²SCAN-D4": 107.5, "LC-ωPBE-D3(BJ)": 109.4, "ωB97M-V in C-PCM": 115.3}, "range_over_the_methods_kJ_per_mol": 7.8, "that_range_as_percent_of_ωB97M-V's_barrier": 7, "by_ωB97M-V_it_runs": "from the separate reactants to saddle 1", "its_parts_by_ωB97M-V_kJ_per_mol": {"energy_in_a_vacuum": 78.3, "the_continuum": -31.6, "zero_point_energy": 4.2, "thermal_enthalpy": -0.7, "minus_T_times_entropy": 57.2}, "the_same_rise_by_the_structures'_B3LYP-D4_kJ_per_mol": 114.6}, "rates": [{"celsius": 25, "barrier_by_ωB97M-V_kJ_per_mol": 107.5, "log10_of_the_rate_per_second_with_1_mol_per_L_of_etchant": {"ωB97M-V": -6.0, "PBE0-D3(BJ)": -6.4, "r²SCAN-D4": -6.0, "LC-ωPBE-D3(BJ)": -6.4, "ωB97M-V in C-PCM": -7.4}, "log10_of_the_dilute_rate_constant_from_the_separate_reactants_by_ωB97M-V_L_per_mol_s": -6.0}, {"celsius": 80, "barrier_by_ωB97M-V_kJ_per_mol": 118.6, "log10_of_the_rate_per_second_with_1_mol_per_L_of_etchant": {"ωB97M-V": -4.7, "PBE0-D3(BJ)": -5.0, "r²SCAN-D4": -4.7, "LC-ωPBE-D3(BJ)": -5.0, "ωB97M-V in C-PCM": -5.8}}], "net_reaction": {"about": "That bond's reaction with the neutral reagent, between separate molecules in the continuum with no explicit water, each at 1 mol/L but for water, which is pure. Against eight measured equilibria, ωB97M-V's net reactions are 28 kJ/mol (109%) too favourable for the four in which HF replaces a borate's OH, and 6 (47%) off on average for the rest.", "smiles": "C[Si](C)(C)O[SiH3] + O >> C[Si](C)(C)O + O[SiH3]", "free_energy_at_25_C_kJ_per_mol": {"ωB97M-V": 7.7, "PBE0-D3(BJ)": 8.8, "r²SCAN-D4": 7.4, "LC-ωPBE-D3(BJ)": 10.3, "CCSD(T)": 9.7, "ωB97M-V in C-PCM": 8.1}, "energy_without_thermal_terms_by_ωB97M-V_kJ_per_mol": 21.9}, "other_saddles_or_held_points": {"about": "These are the structures' own B3LYP-D4 energies, with no thermal terms, above the reactants' complex. None is on the paths above.", "list": [{"between": ["the products' complex", "an adduct"], "is_a_saddle": true, "energy_kJ_per_mol": 98.0, "changing_bonds_ang": ["Si–O 2.10", "Si–O 1.98", "O–H 1.02", "O–H 1.56"]}]}, "starts_in_the_search": 8810, "series": ["Si–OSiH₃, with OH or CH₃ on the centre, in which what changes is the number of CH₃ groups on the centre", "Si–OSiH₃, with F or CH₃ on the centre, in which what changes is the number of CH₃ groups on the centre", "Si–OSiH₃, with OSiH₃ or CH₃ on the centre, in which what changes is the number of CH₃ groups on the centre", "Si(CH₃)₂R–OSiH₃, in which what changes is the group R on the centre", "Si(CH₃)₃–OSiH₃ with each etchant"], "structures_ang": {"the separate cluster": ["C 0.764 1.252 1.228", "Si 0.421 -0.185 0.090", "C 1.201 -1.754 0.718", "C 0.972 0.202 -1.650", "O -1.230 -0.450 0.065", "Si -2.669 0.259 -0.264", "H 1.847 1.455 1.278", "H 0.409 1.042 2.251", "H 0.264 2.168 0.873", "H 2.298 -1.651 0.758", "H 0.963 -2.605 0.058", "H 0.844 -1.995 1.733", "H 0.472 1.108 -2.032", "H 0.740 -0.631 -2.334", "H 2.061 0.376 -1.682", "H -2.909 1.408 0.646", "H -3.740 -0.747 -0.069", "H -2.708 0.747 -1.667"], "the reactants' complex": ["C 0.873 0.556 -2.969", "Si 1.645 0.952 -1.321", "C 2.628 2.534 -1.410", "C 2.685 -0.458 -0.696", "O 0.412 1.187 -0.193", "Si -0.952 2.106 -0.060", "O 1.210 0.176 2.346", "C -2.345 -1.427 -2.065", "C -1.815 -1.571 -0.668", "O -0.642 -2.160 -0.589", "O -2.422 -1.144 0.316", "O 0.401 -2.365 1.774", "O -0.984 0.518 4.006", "O -2.070 -1.776 2.945", "H 0.186 1.356 -3.293", "H 1.659 0.455 -3.736", "H 0.309 -0.387 -2.930", "H 3.465 2.428 -2.121", "H 3.049 2.794 -0.424", "H 2.000 3.374 -1.748", "H 3.502 -0.659 -1.409", "H 3.138 -0.225 0.281", "H 2.090 -1.378 -0.592", "H -0.617 3.544 -0.213", "H -1.524 1.875 1.285", "H -1.936 1.732 -1.102", "H 0.462 0.385 2.954", "H 0.958 0.578 1.490", "H -1.959 -2.214 -2.725", "H -2.004 -0.454 -2.454", "H -3.443 -1.426 -2.053", "H -0.271 -2.207 0.366", "H -0.382 -2.415 2.360", "H 0.787 -1.474 1.986", "H -1.511 1.269 3.693", "H -1.467 -0.281 3.682", "H -2.853 -2.232 3.288", "H -2.264 -1.566 1.999"], "saddle 1": ["C 0.953 2.744 -0.555", "Si 0.650 0.983 0.002", "C 0.909 0.506 1.795", "C -0.015 -0.207 -1.282", "O -1.295 1.501 0.531", "Si -1.886 2.888 1.235", "O 2.500 0.453 -0.409", "C -3.532 -2.609 0.078", "C -2.698 -1.486 0.658", "O -2.968 -0.299 0.266", "O -1.769 -1.754 1.459", "O 0.465 -3.253 1.016", "O 3.234 0.785 -2.961", "O 2.832 -2.070 0.308", "H 0.141 3.086 -1.216", "H 1.902 2.841 -1.102", "H 0.997 3.430 0.307", "H 0.174 -0.254 2.094", "H 1.918 0.121 1.996", "H 0.745 1.388 2.435", "H -1.073 -0.039 -1.521", "H 0.570 -0.098 -2.209", "H 0.102 -1.247 -0.940", "H -0.914 3.387 2.234", "H -3.170 2.551 1.895", "H -2.113 3.936 0.212", "H 2.675 -0.509 -0.171", "H 2.779 0.576 -1.359", "H -3.030 -2.960 -0.840", "H -4.538 -2.264 -0.198", "H -3.594 -3.456 0.775", "H -2.000 0.684 0.456", "H -0.365 -2.731 1.142", "H 0.229 -3.946 0.380", "H 2.443 0.747 -3.523", "H 3.606 1.667 -3.122", "H 3.182 -2.621 -0.408", "H 1.956 -2.473 0.540"], "the products' complex": ["C 2.196 2.332 0.675", "Si 0.520 1.636 1.080", "C -0.833 2.906 0.919", "C 0.473 0.806 2.748", "O 0.443 0.801 -2.730", "Si 1.878 0.547 -3.516", "O -1.571 -1.198 -2.624", "C -2.993 -1.710 2.253", "C -2.188 -1.798 0.991", "O -2.125 -0.863 0.182", "O -1.529 -2.920 0.835", "O 2.103 -1.581 -0.476", "O -0.060 -3.090 -1.271", "O 0.278 0.442 -0.100", "H 2.210 2.751 -0.344", "H 2.464 3.137 1.379", "H 2.972 1.552 0.737", "H -1.823 2.449 1.081", "H -0.703 3.708 1.665", "H -0.826 3.366 -0.083", "H -0.503 0.319 2.914", "H 0.627 1.541 3.555", "H 1.258 0.037 2.829", "H 2.155 -0.903 -3.680", "H 1.747 1.168 -4.854", "H 3.002 1.170 -2.773", "H -1.878 -1.022 -1.712", "H -0.923 -0.483 -2.798", "H -3.315 -2.701 2.597", "H -2.342 -1.268 3.028", "H -3.852 -1.043 2.109", "H 0.428 0.728 -1.736", "H 2.450 -1.884 0.376", "H 1.514 -0.821 -0.258", "H -0.515 -2.485 -1.905", "H 0.776 -2.620 -1.030", "H -0.951 -2.943 -0.021", "H -0.565 -0.063 -0.040"]}, "run_times": ["search by a learned potential (OrbMol-v2) plus a model of solvation (38 atoms): 1,235 s on 32 vCPUs (AMD EPYC).", "convergence of saddles, with the descents to their ends, by B3LYP-D4 in C-PCM water, in PySCF, 3 runs (38 atoms): 1,951 to 3,897 s each on 16 vCPUs (AMD EPYC, Intel Xeon).", "relaxation of the lowest candidates by B3LYP-D4 in C-PCM water, in PySCF, 2 runs (38 atoms): 968 to 982 s each on 16 vCPUs (AMD EPYC).", "vibrations by B3LYP-D4 in C-PCM water, in PySCF, 3 runs (38 atoms): 1,320 to 1,609 s each on 32 vCPUs (AMD EPYC).", "def2-TZVPD single points in PySCF, in four functionals in SMD water, and in ωB97M-V also in C-PCM and a vacuum, 5 runs (38 atoms): 1,085 to 1,511 s each on 8 vCPUs (AMD EPYC, Intel Xeon).", "search by a learned potential (OrbMol-v2) plus a model of solvation, 3 runs (15 to 20 atoms): 20 to 767 s each on 16 vCPUs (AMD EPYC, Intel Xeon).", "relaxation of the lowest candidates by B3LYP-D4 in C-PCM water, in PySCF, 5 runs (3 to 20 atoms): 17 to 288 s each on 4 vCPUs (AMD EPYC, Intel Xeon).", "vibrations by B3LYP-D4 in C-PCM water, in PySCF, 2 runs (18 to 20 atoms): 165 to 231 s each on 16 vCPUs (AMD EPYC).", "search by a learned potential (OrbMol-v2) plus a model of solvation, 2 runs (3 to 6 atoms): 10 to 18 s each on 4 vCPUs (AMD EPYC).", "vibrations by B3LYP-D4 in C-PCM water, in PySCF, 3 runs (3 to 15 atoms): 7 to 264 s each on 4 vCPUs (AMD EPYC).", "def2-TZVPD single points in PySCF, in four functionals in SMD water, and in ωB97M-V also in C-PCM and a vacuum, 5 runs (3 to 20 atoms): 18 to 510 s each on 4 vCPUs (AMD EPYC)."]}